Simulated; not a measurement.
{"formula": "IrV5Te12", "space_group": "Cm", "property": "Bader charges", "method": {"name": "r²SCAN+rVV10, with Bader's analysis of the density", "program": "our DFT code", "known_error": "In our tests on over 100 crystals, our DFT code's and VASP's mean charges of an element differed by 0.01 e in the median, and by about 0.3 e at most, in perchlorates, where our DFT code's match a calculation with all the electrons."}, "notes": ["Sites are numbered by element in the order of the structure's list, and are given only where an element's atoms differ by 0.05 e or more.", "A Bader charge is not an oxidation state: in a salt it's usually smaller, and in an alloy it also counts how the atoms share the space.", "Our own script averages the atoms' charges, and gives any maximum of the density on a bond between two like atoms of a non-metal or metalloid to those atoms.", "Electrons between the atoms, as in an electride, count as an atom's unless the density has a maximum there.", "The values leave out spin–orbit coupling.", "The remaining notes are on the crystal's structure and ground state.", "r²SCAN+rVV10 can give a metal moments that are too large, or that the real one lacks, and can choose the wrong order."], "caution": "The crystal's structure or ground state is in some doubt; see the notes after the results.", "values": {"mean_charges_e": {"Ir": -0.43, "V": 1.14, "Te": -0.44}, "charges_of_unlike_sites_e": {"Te1": -0.57, "Te2": -0.24, "Te3": -0.35, "Te4": -0.57, "Te5": -0.58, "Te6": -0.3, "Te7": -0.32, "Te8": -0.58}, "mean_basin_volumes_Å3": {"Ir": 19.6, "V": 11.4, "Te": 32.7}}, "structure": {"cell": {"a": 6.201, "b": 11.401, "c": 13.423, "beta": 98.74}, "sites": [["Ir", "2a", 0, 0, 0], ["V", "2a", 0.458, 0, 0.5016], ["V", "4b", 0.4166, 0.1666, 0.0009], ["V", "4b", 0.4593, 0.3334, 0.5004], ["Te", "2a", 0.0802, 0, 0.3744], ["Te", "2a", 0.2632, 0, 0.8659], ["Te", "2a", 0.6665, 0, 0.1109], ["Te", "2a", 0.8367, 0, 0.6273], ["Te", "4b", 0.0806, 0.3344, 0.374], ["Te", "4b", 0.1465, 0.1683, 0.1309], ["Te", "4b", 0.2532, 0.3425, 0.8827], ["Te", "4b", 0.3373, 0.1678, 0.6276]], "relaxed_in": "r²SCAN+rVV10", "starting_structure": "a calculated one from the Alexandria database"}, "ground_state": {"method": "r²SCAN+rVV10", "program": "our DFT code", "energy_above_hull_meV_per_atom": 101, "magnetic_order": "ferromagnetic", "kind_of_order_is_decided_in_this_method": false}, "notes_on_the_results": {"notes": ["The remaining notes are on the crystal's structure and ground state.", "The crystal's relaxation began in space group C2/m with 18 atoms in the primitive cell, and didn't keep that symmetry.", "The magnetic order is undecided, since the lowest states are too close to rank with confidence."]}, "run_times": {"this_property": ["Our DFT code, r²SCAN+rVV10 single point with Bader charges (36 atoms, 120 k-points, spin-polarised): 24 min on 16 vCPUs (Intel Xeon)."]}}